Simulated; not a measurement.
{"formula": "Tl3Cd2NpSe6", "space_group": "C2/m", "property": "orbital make-up of the electronic states", "method": {"name": "r²SCAN+rVV10, with Löwdin's projections of the states", "program": "our DFT code", "known_error": "In our tests on 61 crystals, our DFT code and VASP agreed within 0.05 eV on a centre and 1 point on a share nine times in ten, but another choice of orbitals often changes a share by 10 to 60% of itself, and typically moves a centre by 0.1 eV, or by 0.3 for an early metal's d and 0.7 for a metal's p."}, "notes": ["Our DFT code projects the states on free atoms' orbitals, made orthogonal by Löwdin's method, and our own script averages over energy, so counts and shares are approximate.", "A shell's centre is the mean energy of the middle 80% of its filled states, over all its element's atoms, and its marks are the means around their 10% and 90% points. Its count includes its share of the bonds, so a formally empty shell has one too.", "In our tests against measurement (in arXiv:1505.05245 and arXiv:2007.11150), r²SCAN put the d states of Zn and Cd 1.6 to 3.2 eV too high.", "Energies are from the valence-band top, and states are counted down to −12 eV, or −17 for Tl 6s, Tl 6p, Cd 4d, Np 6d and Se 4p. A shell may have gaps between its marks, so its centre is a mean and needn't be a level. Weight in a distant band can pull a mark far out, and the centre too.", "In reality the 5f states of Np are much changed by spin–orbit coupling and by correlation, which are left out, so their figures are only a rough guide.", "The shares of the highest filled and the lowest empty state are means over any states that are degenerate with them. Those within 0.3 eV can differ, since a flatter band nearby can outweigh that state.", "The rest of the states lies in shells that aren't named, such as most elements' outer s, or in no orbital, as between the atoms. Most metals' empty p shells aren't projected on, so their neighbours' counts and shares take in part of that weight.", "The d shell of Np is wide enough to take in part of the neighbours' states, so its weight in the filled states can be too high.", "These states are calculated without spin–orbit coupling, which would split Se 4p and Tl 6p, and could mix or swap the make-up of the band edges.", "The remaining notes are on the crystal's structure and ground state.", "A partly filled 5f shell has several states in r²SCAN, and a calculation can end in one that is up to 0.1 eV per atom above the lowest, with another gap and another ranking of the magnetic orders.", "The ground state's moments on neptunium are the spins alone, without the orbital moments that spin–orbit coupling brings. The real moments on neptunium, and their order, may be quite different, or they may vanish.", "r²SCAN puts the filled 5f levels of neptunium too high and the empty ones too low, so the real gap may be much wider than r²SCAN's. The ground state leaves out spin–orbit coupling, which may narrow or close its gap.", "r²SCAN+rVV10 can choose the wrong magnetic order, or give one to a crystal that really has none."], "structure": {"cell": {"a": 6.973, "b": 12.104, "c": 8.013, "beta": 106.64}, "sites": [["Tl", "2a", 0, 0, 0], ["Tl", "4g", 0, 0.3304, 0], ["Cd", "4h", 0, 0.1656, 0.5], ["Np", "2d", 0, 0.5, 0.5], ["Se", "4i", 0.247, 0, 0.7139], ["Se", "8j", 0.2325, 0.3379, 0.7073]], "relaxed_in": "r²SCAN+rVV10", "starting_structure": "a calculated one from the Alexandria database"}, "values": {"filled_shells": {"Tl 6s": {"electrons_per_atom": 1.9, "centre_eV": -4.62, "lower_mark_eV": -6.2, "upper_mark_eV": -0.9}, "Tl 6p": {"electrons_per_atom": 1.0, "centre_eV": null, "lower_mark_eV": null, "upper_mark_eV": -1.4}, "Cd 4d": {"electrons_per_atom": 10.0, "centre_eV": -8.44, "lower_mark_eV": -8.6, "upper_mark_eV": -8.3}, "Np 6d": {"electrons_per_atom": 2.4, "centre_eV": null, "lower_mark_eV": null, "upper_mark_eV": -1.4}, "Np 5f": {"electrons_per_atom": 4.0, "centre_eV": -1.28, "lower_mark_eV": -2.2, "upper_mark_eV": -0.6}, "Se 4p": {"electrons_per_atom": 4.6, "centre_eV": -2.34, "lower_mark_eV": -4.8, "upper_mark_eV": -0.8}}, "shares_within_0.3_eV_of_the_valence_band_top_percent": {"Se 4p": 46, "Np 5f": 32, "Tl 6s": 16, "Np 6d": 2, "Tl 6p": 1, "the rest": 3}, "shares_within_0.3_eV_of_the_conduction_band_bottom_percent": {"Np 5f": 51, "Se 4p": 39, "Tl 6s": 3, "Tl 6p": 3, "Np 6d": 1, "the rest": 3}, "shares_of_the_highest_filled_state_percent": {"Np 5f": 42, "Se 4p": 40, "Tl 6s": 15, "the rest": 2}, "shares_of_the_lowest_empty_state_percent": {"Np 5f": 56, "Se 4p": 35, "Tl 6p": 4, "Tl 6s": 1, "Np 6d": 1, "the rest": 4}}, "ground_state": {"method": "r²SCAN+rVV10", "program": "our DFT code", "energy_above_hull_meV_per_atom": 58, "magnetic_order": "antiferromagnetic"}, "notes_on_the_results": {"notes": ["Part of Tl 6p lies far down, among the s bands, which pull its lower mark down to −12.7 eV, and can pull its centre too, which comes out at −4.81 eV, so neither is given as a value.", "Part of Np 6d lies far down, among the s bands, which pull its lower mark down to −12.8 eV, and can pull its centre too, which comes out at −4.50 eV, so neither is given as a value."]}, "run_times": {"this_property": ["Our DFT code, r²SCAN+rVV10 single point with density of states (24 atoms, 147 k-points, 400-point k-mesh for the density of states, spin-polarised): 11 min on 16 vCPUs (Intel Xeon)."]}}